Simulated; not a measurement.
{"formula": "Rb2TlBiO4", "space_group": "I-4", "property": "refractive index and optical absorption", "method": {"name": "r²SCAN by independent particles, moved to HSE06's gap, without excitons, local fields, phonons or spin–orbit coupling", "program": "dft", "known_error": "In our tests on 54 crystals with direct gaps over 1.2 eV, it missed the refractive index measured below the gap by 3% on average, while Abbe numbers were about a quarter too high, and absorption near the edge was often only half the measured."}, "notes": ["If p, d or f levels of Tl and Bi form a band edge, spin–orbit coupling mixes them, which can brighten a weak or forbidden transition, though not one that parity forbids.", "The onsets share the error of HSE06's gap. In our tests on 56 compounds of Tl, Pb or Bi, HSE06 without spin–orbit coupling missed the measured gap by 0.5 eV on average, and was usually too wide.", "Coordinates of k are in the reciprocal axes of the conventional cell.", "The remaining notes are on the crystal's structure and ground state.", "The gap in r²SCAN is typically 20 to 30% too narrow, by our tests.", "With spin–orbit coupling a gap in r²SCAN is usually too narrow, so it needn't be nearer the real one than the gap without."], "caution": "Some of these results are doubtful; see the notes after them.", "structure": {"cell": {"a": 6.407, "c": 8.413}, "sites": [["Rb", "2a", 0, 0, 0], ["Rb", "2c", 0, 0.5, 0.25], ["Tl", "2b", 0, 0, 0.5], ["Bi", "2d", 0, 0.5, 0.75], ["O", "8g", 0.1649, 0.2491, 0.6218]], "relaxed_in": "r²SCAN", "starting_structure": "a calculated one from the Alexandria database"}, "values": {"refractive_index_at_long_wavelengths": 2.14, "electronic_permittivity": 4.58, "refractive_index_at_589_nm": 2.62, "refractive_index_at_589_nm_by_polarisation": {"across c": 2.66, "along c": 2.53}, "birefringence_at_long_wavelengths": 0.115, "birefringence_at_589_nm": 0.13, "abbe_number": null, "onset_of_direct_absorption_at_1_per_μm_eV": 2.37, "onset_above_band_gap_eV": 0.49, "onset_of_direct_absorption_at_10_per_μm_eV": 2.38, "direct_absorption_at_589_nm_per_μm": 0, "efficiency_of_an_ideal_solar_cell_0.5_μm_thick_by_direct_absorption_percent": 11.1}, "ground_state": {"method": "r²SCAN", "program": "dft", "energy_above_hull_meV_per_atom": 99, "magnetic_order": "none"}, "notes_on_the_results": {"notes": ["Every transition is moved up by 0.69 eV, which makes the least direct gap 2.37 eV, as in HSE06. The band gap in HSE06 is 1.87 eV, and without phonons nothing is absorbed between the two.", "The transition across r²SCAN's least direct gap, at the zone-boundary point k = (0.5, 0.5, 0.5), is weak: its Kane energy 2|p|²/m is 0.66 eV, as a mean over polarisations (0.99 across c and 0.00 along c). The first transition at that point whose mean Kane energy is 1 eV or more lies 2.43 eV higher. But absorption is strong just above that gap, so the transition across the least direct gap doesn't describe the edge.", "Up to 9 eV, the mean ε₂, smoothed by 0.1 eV, has 6 peaks, of which the lowest in energy and the most prominent are 7.7 at 2.5 eV, 4.4 at 4.2 eV, 3.3 at 6.1 eV and 3.2 at 8.2 eV.", "The mean index doesn't rise from 656 nm to 486, where it is 2.43 and 2.40, so it has no Abbe number.", "Sunlight (AM1.5G) offers 17.6 mA/cm² above the band gap of 1.87 eV, of which a film 500 nm thick on a mirror, with no reflection at its front, absorbs 7.8 by direct transitions. With only the radiative loss of a perfect absorber with that gap, a film's efficiency would be 11.1%. With so indirect a gap a real film also absorbs with a phonon's help, as silicon does, and could be far more efficient.", "Spin–orbit coupling, which is left out, narrows the least direct gap by 0.30 eV, and may move the onsets by as much. The absorption at 589 nm could then be much stronger. A solar cell's efficiency could be far from this one."]}, "run_times": {"this_property": ["HSE06 single point with band energies, 2 runs (8 atoms, 108 k-points): 10 s (bands at 1 k-point) and 21 s (bands at 3 k-points) on 16 vCPUs.", "r²SCAN single point with independent-particle optics (8 atoms, 108 k-points, 69 bands, k·p interpolation between the k-points): 40 s on 4 vCPUs (Intel Xeon).", "r²SCAN single point with independent-particle optics (8 atoms, 108 k-points, 1 k-point for the optics, 14 empty bands): 18 s on 4 vCPUs (Intel Xeon).", "Together these used 12 vCPU-minutes."]}}